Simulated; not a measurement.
{"formula": "Sr4GeS5", "space_group": "I4", "property": "refractive index and optical absorption", "method": {"name": "r²SCAN+rVV10 by independent particles, moved to HSE06's gap, without excitons, local fields, phonons or spin–orbit coupling", "program": "dft", "known_error": "In our tests on 54 crystals with direct gaps over 1.2 eV, it missed the refractive index measured below the gap by 3% on average, while Abbe numbers were about a quarter too high, and absorption near the edge was often only half the measured."}, "notes": ["The onsets share the error of HSE06's gap. In our tests on 150 semiconductors to which it gave 1 to 4 eV, HSE06 missed the measured gap by 0.3 eV on average, and was up to about 1 eV too narrow in ionic ones.", "Coordinates of k are in the reciprocal axes of the conventional cell.", "The remaining notes are on the crystal's structure and ground state.", "The gap in r²SCAN+rVV10 is typically 20 to 30% too narrow, by our tests."], "structure": {"cell": {"a": 9.37, "c": 5.976}, "sites": [["Sr", "8c", 0.1006, 0.2996, 0], ["Ge", "2a", 0, 0, 0.4682], ["S", "2a", 0, 0, 0.0734], ["S", "8c", 0.0974, 0.2937, 0.4987]], "relaxed_in": "r²SCAN+rVV10", "starting_structure": "a calculated one from the Alexandria database"}, "values": {"refractive_index_at_long_wavelengths": 2.29, "electronic_permittivity": 5.25, "refractive_index_at_589_nm": 2.42, "refractive_index_at_589_nm_by_polarisation": {"across c": 2.44, "along c": 2.37}, "birefringence_at_long_wavelengths": 0.06, "birefringence_at_589_nm": 0.074, "abbe_number": 13, "onset_of_direct_absorption_at_1_per_μm_eV": 3.66, "onset_above_band_gap_eV": 0.49, "onset_of_direct_absorption_at_10_per_μm_eV": 3.7, "direct_absorption_at_589_nm_per_μm": 0, "efficiency_of_an_ideal_solar_cell_0.5_μm_thick_by_direct_absorption_percent": 0.7}, "ground_state": {"method": "r²SCAN+rVV10", "program": "dft", "energy_above_hull_meV_per_atom": 69, "magnetic_order": "none"}, "notes_on_the_results": {"notes": ["Every transition is moved up by 0.53 eV, which makes the least direct gap 3.52 eV, as in HSE06. The band gap in HSE06 is 3.17 eV, and without phonons nothing is absorbed between the two.", "The transition across r²SCAN+rVV10's least direct gap, at the zone-boundary point k = (0.5, 0.5, 0), is weak: its Kane energy 2|p|²/m is 0.01 eV, as a mean over polarisations (0.02 across c and 0.00 along c). The first transition at that point whose mean Kane energy is 1 eV or more lies 0.58 eV higher.", "The polarisations' onsets lie close together: their spread, from where one reaches 1 per μm to where all do, is 0.06 eV.", "Up to 11 eV, the mean ε₂, smoothed, has peaks of 11 at 5.3 eV and 5.6 at 8.1 eV.", "Sunlight (AM1.5G) offers 1.1 mA/cm² above the band gap of 3.17 eV, of which a film 500 nm thick on a mirror, with no reflection at its front, absorbs 0.3 by direct transitions. With only the radiative loss of a perfect absorber with that gap, a film's efficiency would be 0.7%. With so indirect a gap a real film also absorbs with a phonon's help, as silicon does, and could be far more efficient."]}, "run_times": {"this_property": ["HSE06 single point with band energies (10 atoms, 45 k-points, bands at 6 k-points): 33 s on 16 vCPUs (AMD EPYC).", "r²SCAN+rVV10 single point with independent-particle optics, 2 runs (10 atoms, 81 k-points): 36 s (1 k-point for the optics, 41 empty bands) and 3.5 min (68 empty bands) on 4 vCPUs (AMD EPYC).", "Together these used 25 vCPU-minutes."]}}